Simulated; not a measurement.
{"material": "amorphous SiO₂/largely crystalline HfO₂ with an oxide layer of 75% Mo and 25% In", "family": "dipole layers between amorphous silica and largely crystalline hafnia", "design": {"dopant": "Mo", "codopant": "In", "share": 25}, "added_cations_1e14_per_cm2": {"In": 1.81, "Mo": 5.44}, "method": "Learned potentials made this structure. NEP89 quenched the two films, and PET-MAD relaxed them, and then, with every mass set to 25 u, melted the middle of the stack at 5000 K, held it at 3200 K for 4.5 ps, cooled it to 1400 K in 9 ps and then to 100 K, and relaxed it. r²SCAN at 500 eV (PAW, Γ point, dipole correction) then relaxed it for up to 12 steps, towards 0.12 eV/Å. Atoms tagged 0 stayed where the potentials put them, and those tagged 2 moved as one body. The undoped stacks' and crystalline oxides' values were calculated beforehand in the DFT code, with the same PAW files. A threshold shift is the vacuum step of a blank, which is the same stack with a layer of HfO₂, less this stack's.", "check_against_measurements": "This method missed its check: for six elements, differences between mean shifts were 0.32 V off, where 0.25 was allowed and predicting no change gives 0.44. That supports a large change's direction, and not its size. The other quantities are unchecked. No measured shift was compared for In. No measured shift was compared for Mo.", "limits": "There is no silicon channel, gate metal or fixed charge, and the layer was put at the interface by hand. The potentials have no explicit long-range electrostatics. PET-MAD's energies favour large dipoles more than r²SCAN's do, so it probably exaggerates differences between layers. The slab's free faces can set its gap. The melt's height is fixed by an assumed volume for each oxide, which the added thickness mostly repeats.", "note": "This is one small glass. Its step scatters from glass to glass by 0.6 to 1.2 V, depending on the layer, so only the mean of many is a prediction. A state's shares are as the DFT code divides it among the atoms, and another division would give other shares.", "zero_of_the_shifts": "The blank only adds HfO₂ to HfO₂, which should shift nothing, yet its vacuum step lies 0.26 ± 0.05 V from that of the stack with no layer, for an unknown cause. So the zero of these shifts is unsure by about that much, and those from the blank were mostly more negative than the measured ones.", "threshold_shift_of_all_cells_V": {"mean": -0.289, "standard_error": 0.073, "cells": 125, "mean_from_the_stack_with_no_layer": -0.028}, "r2SCAN": {"vacuum_step_hafnia_less_silica_eV": -1.92, "slab_gap_eV": 1.846, "highest_filled_state_shares": {"O": 0.96, "Si": 0.04, "Hf": 0.0, "Mo": 0.0, "In": 0.0}, "lowest_empty_state_shares": {"O": 0.36, "Si": 0.0, "Hf": 0.03, "Mo": 0.56, "In": 0.05}, "threshold_shift_V": 0.24, "largest_force_left_eV_per_angstrom": 0.262, "dopants": {"In": {"effective_coordination_number": 5.76, "oxygen_bond_angstrom": 2.163, "share_of_its_oxygens_on_Si": 0.0, "share_of_its_oxygens_on_Hf": 0.58}, "Mo": {"effective_coordination_number": 3.81, "oxygen_bond_angstrom": 1.766, "share_of_its_oxygens_on_Si": 0.22, "share_of_its_oxygens_on_Hf": 0.22}}, "Si_O_Si_bridges": 46, "oxygens_on_one_Si": 5, "O_O_bonds": 0}, "structure_from_the_learned_potentials": {"cell_angstrom": [10.5, 10.5, 31.0], "elements": "O O Si O O Si O Si Si O O O Si O O O O O O O O O O Si O O O O O Si Si O Si Si O O O O Si O O O O Si Si O Si Si Si O O Si Si O Si O O O Si O O O Si O Si O O Si O O O Si O O Hf O O O Hf O Hf O O O O O O Hf O O Hf O O O O O Hf O Hf O Hf O Hf O Hf Hf O Hf Hf Hf O Hf O O Hf O O Hf O Hf O Hf O O O O O O O O Hf Hf O Hf O O O O Hf O Hf O O O O O O O Mo O Mo In O O O O O Mo O Mo O O O O O O In O O O O Mo Mo", "tags": "10111001000001111011110001100110010111100010001010000010110100100001101012122121121112211211112112221122221222212121212211221221111211122221121211111111111111111111111111111", "positions_angstrom": [[6.458, 6.941, 11.162], [4.267, 9.809, 9.015], [2.515, 1.604, 11.642], [8.289, 9.556, 15.728], [1.072, 2.462, 11.603], [1.011, 0.326, 6.968], [6.202, 9.382, 7.095], [7.372, 0.086, 12.242], [4.406, 6.244, 7.437], [1.91, 1.123, 5.867], [3.037, 5.492, 7.828], [6.726, 3.792, 5.407], [10.164, 8.204, 6.855], [1.161, 6.779, 10.185], [5.477, 0.151, 15.554], [2.646, 0.344, 12.62], [8.428, 3.66, 11.767], [7.624, 4.59, 7.825], [2.348, 9.253, 10.741], [6.081, 10.413, 13.162], [3.358, 3.033, 11.79], [2.886, 1.191, 10.13], [8.337, 10.475, 8.086], [10.288, 6.881, 9.397], [7.386, 8.302, 9.134], [1.923, 4.03, 9.6], [7.773, 9.224, 11.488], [5.408, 3.419, 7.689], [9.9, 5.67, 8.391], [3.045, 9.194, 12.36], [5.265, 9.583, 14.281], [10.489, 1.35, 7.674], [3.357, 1.663, 6.393], [2.148, 6.626, 11.447], [8.288, 2.269, 6.754], [1.702, 5.159, 12.033], [3.69, 6.43, 10.87], [4.893, 6.393, 13.145], [7.693, 7.858, 10.622], [9.252, 4.658, 5.903], [2.946, 2.609, 7.674], [0.332, 9.541, 6.242], [3.739, 9.246, 14.005], [2.288, 4.052, 8.003], [7.985, 3.82, 6.435], [8.599, 2.178, 9.389], [7.692, 2.696, 10.609], [4.647, 9.438, 7.474], [2.792, 10.204, 9.54], [0.233, 6.815, 6.22], [1.908, 10.267, 8.192], [6.268, 4.406, 8.678], [8.918, 1.454, 7.992], [4.84, 5.424, 6.071], [5.882, 6.642, 14.371], [10.433, 8.205, 8.47], [2.175, 7.762, 12.613], [6.526, 3.704, 10.098], [7.622, 9.087, 7.749], [9.089, 7.03, 10.534], [4.16, 0.255, 6.621], [5.475, 5.844, 8.645], [1.988, 3.801, 11.212], [4.175, 7.852, 7.227], [10.364, 5.351, 6.859], [8.543, 8.26, 6.696], [1.026, 4.237, 7.002], [4.914, 7.129, 11.667], [6.096, 8.21, 14.653], [4.233, 2.712, 5.477], [7.111, 1.384, 11.327], [5.255, 3.833, 6.092], [3.702, 4.537, 17.905], [6.718, 0.7, 25.532], [6.999, 2.504, 21.45], [6.722, 4.199, 25.542], [1.467, 0.698, 25.533], [8.149, 3.067, 19.436], [2.763, 9.44, 25.164], [2.876, 4.134, 21.714], [7.042, 5.861, 21.396], [9.488, 2.447, 23.773], [8.389, 9.196, 19.895], [0.399, 4.216, 21.925], [8.06, 0.813, 21.358], [9.16, 7.699, 25.585], [6.766, 5.946, 23.581], [4.274, 4.165, 20.259], [5.595, 4.279, 21.904], [6.763, 9.449, 23.575], [1.854, 5.986, 21.517], [5.624, 0.728, 21.928], [1.939, 0.858, 17.597], [8.175, 7.544, 21.735], [6.768, 2.456, 23.579], [8.435, 5.855, 19.687], [9.795, 4.246, 20.204], [1.515, 5.944, 23.581], [2.765, 2.443, 25.166], [6.719, 7.701, 25.534], [7.067, 9.408, 21.397], [8.211, 4.178, 21.683], [8.015, 9.446, 25.159], [4.235, 9.442, 23.773], [0.101, 0.697, 24.059], [8.016, 2.445, 25.163], [7.113, 3.115, 14.171], [8.015, 5.946, 25.166], [2.764, 5.941, 25.168], [0.1, 7.696, 24.06], [3.908, 7.693, 25.591], [4.399, 0.698, 20.263], [3.913, 4.192, 25.593], [9.723, 0.287, 17.967], [5.349, 7.694, 24.063], [0.375, 7.667, 21.972], [4.238, 5.944, 23.78], [7.229, 4.309, 18.306], [1.467, 7.693, 25.536], [0.104, 4.197, 24.063], [5.558, 2.496, 20.011], [1.745, 9.512, 21.478], [9.16, 0.694, 25.584], [9.487, 9.448, 23.767], [2.978, 2.563, 19.679], [3.908, 0.688, 25.586], [1.518, 2.453, 23.58], [0.411, 0.649, 21.967], [3.396, 6.01, 20.105], [2.921, 0.803, 21.65], [4.247, 7.9, 20.198], [5.354, 4.196, 24.067], [5.623, 9.507, 20.02], [1.664, 2.412, 21.487], [0.484, 5.98, 20.027], [4.24, 2.446, 23.779], [1.514, 9.444, 23.577], [9.163, 4.195, 25.587], [5.349, 0.694, 24.061], [4.342, 7.449, 18.07], [9.652, 7.642, 20.338], [1.471, 4.196, 25.541], [2.89, 7.8, 21.732], [9.488, 5.946, 23.777], [5.348, 5.919, 15.76], [1.226, 3.687, 15.924], [5.638, 7.539, 21.706], [9.349, 2.233, 16.239], [3.945, 6.105, 17.002], [8.671, 0.407, 13.196], [9.378, 9.711, 14.447], [2.123, 2.966, 17.766], [2.534, 6.472, 16.196], [1.005, 8.623, 17.451], [4.738, 0.789, 18.135], [9.588, 4.308, 14.394], [9.566, 8.181, 13.764], [9.992, 3.784, 16.391], [0.144, 3.946, 18.155], [5.147, 1.57, 16.657], [3.135, 9.547, 19.899], [8.51, 4.881, 16.879], [5.955, 5.309, 19.535], [4.576, 8.698, 11.78], [0.208, 2.372, 20.092], [7.292, 5.885, 13.92], [9.661, 0.508, 20.084], [0.459, 10.34, 15.239], [3.709, 2.367, 16.161], [6.304, 2.9, 17.081], [0.426, 9.27, 20.011], [0.65, 10.24, 17.105], [8.096, 4.28, 13.485]]}, "structure_after_r2SCAN": {"cell_angstrom": [10.5, 10.5, 31.0], "elements": "O O Si O O Si O Si Si O O O Si O O O O O O O O O O Si O O O O O Si Si O Si Si O O O O Si O O O O Si Si O Si Si Si O O Si Si O Si O O O Si O O O Si O Si O O Si O O O Si O O Hf O O O Hf O Hf O O O O O O Hf O O Hf O O O O O Hf O Hf O Hf O Hf O Hf Hf O Hf Hf Hf O Hf O O Hf O O Hf O Hf O Hf O O O O O O O O Hf Hf O Hf O O O O Hf O Hf O O O O O O O Mo O Mo In O O O O O Mo O Mo O O O O O O In O O O O Mo Mo", "tags": "10111001000001111011110001100110010111100010001010000010110100100001101012122121121112211211112112221122221222212121212211221221111211122221121211111111111111111111111111111", "positions_angstrom": [[6.473, 6.87, 11.108], [4.267, 9.809, 9.015], [2.556, 1.576, 11.663], [8.591, 9.098, 15.679], [1.114, 2.431, 11.642], [1.011, 0.326, 6.968], [6.202, 9.382, 7.095], [7.391, 0.026, 12.275], [4.406, 6.244, 7.437], [1.91, 1.123, 5.867], [3.037, 5.492, 7.828], [6.726, 3.792, 5.407], [10.164, 8.204, 6.855], [1.154, 6.768, 10.196], [5.674, -0.244, 15.668], [2.726, 0.3, 12.622], [8.45, 3.532, 11.819], [7.624, 4.59, 7.825], [2.398, 9.218, 10.746], [6.1, 10.371, 13.209], [3.394, 3.009, 11.782], [2.875, 1.168, 10.14], [8.337, 10.475, 8.086], [10.288, 6.881, 9.397], [7.386, 8.302, 9.134], [1.932, 4.007, 9.606], [7.744, 9.158, 11.514], [5.408, 3.419, 7.689], [9.9, 5.67, 8.391], [3.1, 9.143, 12.367], [5.344, 9.403, 14.255], [10.489, 1.35, 7.674], [3.357, 1.663, 6.393], [2.155, 6.594, 11.441], [8.288, 2.269, 6.754], [1.717, 5.128, 12.034], [3.684, 6.392, 10.834], [4.952, 6.205, 13.055], [7.69, 7.82, 10.608], [9.252, 4.658, 5.903], [2.946, 2.609, 7.674], [0.332, 9.541, 6.242], [3.794, 9.176, 14.027], [2.288, 4.052, 8.003], [7.985, 3.82, 6.435], [8.599, 2.178, 9.389], [7.682, 2.648, 10.618], [4.647, 9.438, 7.474], [2.793, 10.187, 9.541], [0.233, 6.815, 6.22], [1.908, 10.267, 8.192], [6.268, 4.406, 8.678], [8.918, 1.454, 7.992], [4.84, 5.424, 6.071], [5.961, 6.435, 14.268], [10.433, 8.205, 8.47], [2.21, 7.724, 12.613], [6.543, 3.688, 10.101], [7.622, 9.087, 7.749], [9.091, 7.014, 10.522], [4.16, 0.255, 6.621], [5.475, 5.844, 8.645], [2.017, 3.77, 11.216], [4.175, 7.852, 7.227], [10.364, 5.351, 6.859], [8.543, 8.26, 6.696], [1.026, 4.237, 7.002], [4.938, 7.035, 11.628], [6.191, 8.012, 14.492], [4.233, 2.712, 5.477], [7.134, 1.318, 11.339], [5.255, 3.833, 6.092], [3.853, 4.13, 17.751], [7.128, -0.153, 25.77], [7.363, 1.669, 21.668], [7.131, 3.346, 25.78], [1.877, -0.155, 25.77], [8.367, 2.321, 19.686], [3.172, 8.587, 25.401], [3.282, 3.312, 22.088], [7.42, 5.034, 21.68], [9.898, 1.595, 24.011], [8.777, 8.356, 20.135], [0.784, 3.388, 22.137], [8.445, -0.006, 21.54], [9.57, 6.847, 25.822], [7.176, 5.093, 23.818], [4.61, 3.351, 20.608], [6.01, 3.427, 22.18], [7.173, 8.596, 23.813], [2.204, 5.145, 21.758], [6.033, -0.184, 22.155], [1.904, 0.596, 17.56], [8.57, 6.711, 21.99], [7.177, 1.603, 23.816], [8.751, 5.041, 19.911], [10.118, 3.407, 20.429], [1.925, 5.091, 23.818], [3.175, 1.59, 25.404], [7.129, 6.848, 25.771], [7.458, 8.577, 21.64], [8.599, 3.347, 21.937], [8.424, 8.593, 25.396], [4.645, 8.589, 24.011], [0.511, -0.156, 24.296], [8.425, 1.593, 25.4], [7.111, 2.91, 14.221], [8.425, 5.094, 25.403], [3.174, 5.088, 25.406], [0.51, 6.844, 24.297], [4.318, 6.841, 25.828], [4.844, -0.238, 20.45], [4.323, 3.339, 25.83], [9.8, -0.231, 18.144], [5.759, 6.841, 24.3], [0.767, 6.833, 22.199], [4.647, 5.091, 24.017], [7.54, 3.665, 18.602], [1.877, 6.84, 25.773], [0.514, 3.344, 24.301], [5.807, 1.633, 20.323], [2.135, 8.674, 21.684], [9.569, -0.159, 25.821], [9.896, 8.595, 24.005], [3.141, 2.128, 19.823], [4.317, -0.164, 25.824], [1.927, 1.6, 23.817], [0.819, -0.187, 22.174], [3.697, 5.144, 20.315], [3.304, 0.04, 21.714], [4.641, 6.991, 20.439], [5.764, 3.343, 24.304], [6.044, 8.611, 20.224], [2.009, 1.618, 21.685], [0.82, 5.135, 20.26], [4.65, 1.593, 24.017], [1.923, 8.592, 23.814], [9.573, 3.342, 25.824], [5.759, -0.159, 24.298], [4.75, 6.745, 18.317], [10.026, 6.802, 20.577], [1.88, 3.343, 25.778], [3.271, 6.939, 21.966], [9.897, 5.094, 24.014], [5.434, 5.707, 15.636], [1.398, 3.544, 16.084], [6.024, 6.698, 21.976], [9.811, 1.663, 16.221], [4.139, 5.726, 17.001], [8.687, 0.282, 13.256], [9.53, 9.471, 14.314], [2.328, 2.614, 17.939], [2.701, 6.357, 16.428], [1.194, 8.447, 17.358], [4.863, 0.097, 18.339], [9.63, 3.943, 14.542], [9.724, 8.04, 13.444], [10.2, 3.304, 16.485], [0.28, 3.271, 18.319], [5.304, 1.01, 16.921], [3.544, 8.644, 20.143], [8.69, 4.261, 17.076], [6.242, 4.555, 19.865], [4.626, 8.609, 11.809], [0.497, 1.562, 20.319], [7.392, 5.678, 13.889], [10.045, -0.349, 20.24], [0.619, 10.024, 15.093], [3.903, 1.858, 16.432], [6.482, 2.291, 17.411], [0.817, 8.407, 20.21], [0.638, 9.991, 17.015], [8.166, 4.032, 13.578]]}, "run_times": ["melt and quench of 2 cells with the learned potential PET-MAD, 64 runs (173 atoms): 3,303 to 6,552 s each on 4 vCPUs (AMD EPYC).", "r²SCAN relaxation, 128 runs (173 atoms): 122 to 1,024 s each on 16 vCPUs (AMD EPYC, Intel Xeon).", "HSE06 single point, 3 runs (173 atoms): 577 to 1,211 s each on 16 vCPUs (AMD EPYC, Intel Xeon)."]}